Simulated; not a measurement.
{"formula": "RhIr2Pt6", "space_group": "Fmmm", "property": "electric field gradients and quadrupole couplings", "method": {"name": "r²SCAN", "program": "dft", "known_error": "These runs use the DFT code's usual PAW data, as the ground state did."}, "notes": ["The gradients are for atoms at rest. Vzz is the tensor's principal value of largest size. A coupling is the size of eQVzz/h, for the isotope's tabulated quadrupole moment Q (Stone, IAEA, INDC(NDS)-0833, 2021). A site's number counts its element's sites in the structure's order.", "Spin–orbit coupling is left out, which can move the gradients at and beside Ir and Pt. In our tests it moved some heavy elements' by next to nothing, and Bi's in Bi₂Se₃ by over half.", "The gradients are those of the magnetic state, whose order, uneven filling of the orbitals or slight distortion can give a site a gradient or an asymmetry that the structure's symmetry forbids. Where it makes a site's atoms differ, the largest is given. An NQR line leaves out the hyperfine field of that order, which would split it.", "The remaining notes are on the crystal's structure and ground state.", "The magnetic orders were compared without spin–orbit coupling, which is strong on Rh, and can change which is lowest.", "r²SCAN can give a metal moments that are too large, or that the real one lacks, and can choose the wrong order."], "caution": "Some of these results are doubtful; see the notes after them.", "values": {"sites": {"Rh": {"Vzz_1e21_V_per_m2": -1.37, "asymmetry": 0.54}, "Ir": {"Vzz_1e21_V_per_m2": -2.23, "asymmetry": 0.35, "Vzz_axis": "along b", "isotope": "191Ir", "quadrupole_coupling_size_MHz": 44.1, "highest_NQR_line_MHz": 22.5}, "Pt1": {"Vzz_1e21_V_per_m2": -0.96, "asymmetry": 0.53}, "Pt2": {"Vzz_1e21_V_per_m2": -1.15, "asymmetry": 0.64}}}, "structure": {"cell": {"a": 3.901, "b": 11.794, "c": 11.688}, "sites": [["Rh", "4a", 0, 0, 0], ["Ir", "8i", 0, 0, 0.3319], ["Pt", "8h", 0, 0.3376, 0], ["Pt", "16m", 0, 0.1632, 0.1662]], "relaxed_in": "r²SCAN", "starting_structure": "a calculated one from the Alexandria database"}, "ground_state": {"method": "r²SCAN", "program": "dft", "energy_above_hull_meV_per_atom": 54, "magnetic_order": "ferromagnetic", "kind_of_order_is_decided_in_this_method": false}, "notes_on_the_results": {"notes": ["By Löwdin's projections in the DFT code, Ir's d orbitals hold 7.87 electrons, and dxy + dx²−y² − (dxz + dyz)/2 − dz² is −0.03, with z along the axis of Vzz. These counts move charge from anions to cations, so they compare only between sites with like neighbours, and to about 0.03 electron. A positive imbalance makes Vzz more positive, but uneven p orbitals, which aren't counted, often outweigh it.", "The gradient at Pt1 and Pt2 is what is left of large parts that cancel.", "The gradient at Ir is less sure than the known error says.", "At Rh, Pt1 and Pt2, a coarser mesh of k-points may change the gradient by up to a quarter, or by 0.04 × 10²¹ V/m² where it is small.", "We haven't compared a gradient at Pt1 and Pt2 with measurement, so the known error doesn't cover it.", "The remaining notes are on the crystal's structure and ground state.", "The magnetic order is undecided, since the lowest states are too close to rank with confidence."]}, "run_times": {"this_property": ["r²SCAN single point with electric field gradients (9 atoms, 3,000 k-points, spin-polarised): 1.9 min on 16 vCPUs (Intel Xeon).", "r²SCAN single point with electric field gradients on a coarser k-mesh as a check (9 atoms, 1,536 k-points, spin-polarised): 3.9 min on 16 vCPUs (Intel Xeon).", "r²SCAN single point (9 atoms, 648 k-points, spin-polarised): 63 s on 16 vCPUs (Intel Xeon).", "Together these used 1.8 vCPU-hours."]}}